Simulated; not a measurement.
{"material": "Sb(0001) on Ti-ended TiB₂(0001) (aluminium diboride structure)", "family": "metal films on borides", "design": {"metal": "Sb(0001)", "substrate": "TiB2(0001):Ti"}, "interface": "Sb(0001) on Ti-ended TiB₂(0001) (aluminium diboride structure)", "metal_structure": "α-arsenic", "model": "A clean film on a clean face, at 0 K. It is strained to a common cell with at least six of its atoms to a layer, and never to a smaller one or a multiple of that, even where the two lattices match, so it usually meets the face at many different sites. The work of adhesion is the work to part them, or twice the metal's surface energy if that is less. The contact angle follows from it by the Young–Dupré equation.", "method": "r²SCAN+rVV10 with PAW at 450 eV, in the DFT code. The learned potential PET-MAD searched for the face's reconstruction and the film's placing, and DFT relaxed the lowest that it found, with the ceramic's lower half held and the film's outer layers rigid. There is no dipole correction. Each material's crystal and surface energy, and an insulator's band edges, were calculated once beforehand, and aren't among this design's timed runs.", "check_against_measurements": {"summary": "The work of adhesion was compared with published wetting, mostly read at second hand (Samsonov 1973, Passerone 2006 and 2007, and others). Nearly all is of liquid drops, whose works were divided by 0.78, the median ratio of the liquids' measured tensions to the calculated surface energies. On 18 pairs, changes were 1.21 J/m² off, against 1.36 for predicting none. All 18 were calculated to wet fully, though 13 were measured at over 90°, perhaps on oxidised faces. Each value is then twice the metal's surface energy, whatever the substrate. With one disputed pair, Cu on TiB₂, the method is no better than predicting no change. The height is unchecked. Those pairs are all on TiB₂, ZrB₂ and HfB₂, so the other borides are unchecked, as are films of Sb, Bi and compounds.", "properties": {"work of adhesion": {"bar": "missed, with an error in a change of 1.21 J/m² where at most 0.45 was allowed, and 55% of signs right where 80% were needed", "least_change_taken_as_resolved": "1.3 J/m²"}}}, "caution": "Some of these results are doubtful; see the notes after them.", "work_of_adhesion_J_per_m2": 0.6, "work_to_part_J_per_m2": 2.23, "work_to_part_before_sides_relax_J_per_m2": 2.42, "work_to_part_by_PET_MAD_J_per_m2": 2.11, "given_back_as_sides_relax_J_per_m2": {"film": 0.16, "ceramic": 0.04}, "contact_angle_degrees": 0, "metal_surface_energy_J_per_m2": 0.3, "ceramic_surface_energy_mean_of_both_faces_J_per_m2": 4.68, "first_layer_above_highest_ceramic_atom_angstrom": 2.27, "first_layer_to_nearest_ceramic_atom": {"Sb–Ti": {"least_angstrom": 2.6, "mean_angstrom": 2.67, "film_atoms": 7, "film_atoms_near_the_least": 7, "near_means_within_angstrom": 0.35}, "Sb–B": {"least_angstrom": 3.87, "mean_angstrom": 3.97, "film_atoms": 7, "film_atoms_near_the_least": 6, "near_means_within_angstrom": 0.35}}, "in_the_top_angstrom_of_a_cell_of_the_bare_face": "1 Ti", "area_angstrom2": 102.9, "film_principal_strains": [-0.0482, -0.0482], "angle_as_laid_between_film_shortest_in_plane_bond_and_face_shortest_repeat_degrees": 5.2, "k_mesh": [3, 3, 1], "crystals": ["Sb is indexed in R-3m, with a = 4.328 Å, c = 11.344 Å, as DFT relaxed it. It started from the Crystallography Open Database's entry 9009655, which PET-MAD relaxed first."], "structure_relaxed_by_PET_MAD": {"cell_angstrom": [[-10.579, 2.618, 0.0], [-7.556, -7.853, 0.0], [0.0, 0.0, 30.683]], "elements": ["Ti", "Ti", "Ti", "Ti", "Ti", "Ti", "Ti", "Ti", "Ti", "Ti", "Ti", "Ti", "Ti", "B", "B", "B", "B", "B", "B", "B", "B", "B", "B", "B", "B", "B", "B", "B", "B", "B", "B", "B", "B", "B", "B", "B", "B", "B", "B", "Ti", "Ti", "Ti", "Ti", "Ti", "Ti", "Ti", "Ti", "Ti", "Ti", "Ti", "Ti", "Ti", "B", "B", "B", "B", "B", "B", "B", "B", "B", "B", "B", "B", "B", "B", "B", "B", "B", "B", "B", "B", "B", "B", "B", "B", "B", "B", "Ti", "Ti", "Ti", "Ti", "Ti", "Ti", "Ti", "Ti", "Ti", "Ti", "Ti", "Ti", "Ti", "B", "B", "B", "B", "B", "B", "B", "B", "B", "B", "B", "B", "B", "B", "B", "B", "B", "B", "B", "B", "B", "B", "B", "B", "B", "B", "Sb", "Sb", "Sb", "Sb", "Sb", "Sb", "Sb", "Sb", "Sb", "Sb", "Sb", "Sb", "Sb", "Sb", "Sb", "Sb", "Sb", "Sb", "Sb", "Sb", "Sb", "Sb", "Sb", "Sb", "Sb", "Sb", "Sb", "Sb", "Sb", "Sb", "Sb", "Sb", "Sb", "Sb", "Sb", "Sb", "Sb", "Sb", "Sb", "Sb", "Sb", "Sb"], "positions_angstrom": [[-15.095, -5.234, 13.459], [-13.61, -2.597, 13.45], [-12.13, 0.041, 13.36], [-12.064, -5.274, 13.392], [-10.584, -2.63, 13.494], [-9.085, 0.006, 13.477], [-9.08, -5.289, 13.386], [-7.535, -2.6, 13.49], [-5.989, 0.012, 13.374], [-6.052, -5.242, 13.458], [-4.506, -2.57, 13.376], [-3.02, -0.002, 13.29], [-10.626, 2.608, 13.388], [-7.558, 0.876, 11.892], [-13.6, -4.356, 11.885], [-12.09, -1.747, 11.888], [-4.534, 0.882, 11.827], [-10.574, -4.354, 11.876], [-9.068, -1.745, 11.914], [-9.061, -6.978, 11.827], [-7.555, -4.359, 11.895], [-6.053, -1.741, 11.869], [-16.621, -4.365, 11.886], [-4.54, -4.361, 11.881], [-3.025, -1.746, 11.817], [-10.574, 0.866, 11.866], [-13.605, -6.098, 11.867], [-12.088, -3.488, 11.893], [-10.578, -0.878, 11.891], [-10.576, -6.101, 11.831], [-9.063, -3.486, 11.9], [-7.562, -0.868, 11.893], [-7.547, -6.106, 11.869], [-6.048, -3.487, 11.892], [-4.538, -0.869, 11.821], [-15.114, -3.489, 11.895], [-13.607, -0.878, 11.857], [-1.507, -0.873, 11.821], [-9.067, 1.744, 11.892], [-15.114, -5.232, 10.278], [-13.602, -2.619, 10.276], [-12.083, -0.009, 10.263], [-12.093, -5.222, 10.266], [-10.575, -2.615, 10.282], [-9.066, -0.003, 10.28], [-9.061, -5.223, 10.268], [-7.561, -2.615, 10.283], [-6.057, 0.003, 10.265], [-6.044, -5.233, 10.278], [-4.542, -2.624, 10.262], [-3.022, 0.004, 10.244], [0.012, 0.0, 10.263], [-7.556, 0.872, 8.652], [-13.601, -4.363, 8.652], [-12.09, -1.745, 8.652], [-4.534, 0.872, 8.652], [-10.579, -4.363, 8.652], [-9.068, -1.745, 8.652], [-9.068, -6.98, 8.652], [-7.556, -4.363, 8.652], [-6.045, -1.745, 8.652], [-16.624, -4.363, 8.652], [-4.534, -4.363, 8.652], [-3.022, -1.745, 8.652], [-10.579, 0.872, 8.652], [-13.601, -6.108, 8.652], [-12.09, -3.49, 8.652], [-10.579, -0.872, 8.652], [-10.579, -6.108, 8.652], [-9.068, -3.49, 8.652], [-7.556, -0.872, 8.652], [-7.556, -6.108, 8.652], [-6.045, -3.49, 8.652], [-4.534, -0.872, 8.652], [-15.113, -3.49, 8.652], [-13.601, -0.872, 8.652], [-1.511, -0.872, 8.652], [-9.068, 1.745, 8.652], [-15.113, -5.235, 6.996], [-13.601, -2.618, 6.996], [-12.09, 0.0, 6.996], [-12.09, -5.235, 6.996], [-10.579, -2.618, 6.996], [-9.068, -0.0, 6.996], [-9.068, -5.235, 6.996], [-7.556, -2.618, 6.996], [-6.045, 0.0, 6.996], [-6.045, -5.235, 6.996], [-4.534, -2.618, 6.996], [-3.022, 0.0, 6.996], [0.0, 0.0, 6.996], [-7.556, 0.872, 5.5], [-13.601, -4.363, 5.5], [-12.09, -1.745, 5.5], [-4.534, 0.872, 5.5], [-10.579, -4.363, 5.5], [-9.068, -1.745, 5.5], [-9.068, -6.98, 5.5], [-7.556, -4.363, 5.5], [-6.045, -1.745, 5.5], [-16.624, -4.363, 5.5], [-4.534, -4.363, 5.5], [-3.022, -1.745, 5.5], [-10.579, 0.872, 5.5], [-13.601, -6.108, 5.5], [-12.09, -3.49, 5.5], [-10.579, -0.873, 5.5], [-10.579, -6.108, 5.5], [-9.068, -3.49, 5.5], [-7.556, -0.873, 5.5], [-7.556, -6.108, 5.5], [-6.045, -3.49, 5.5], [-4.534, -0.873, 5.5], [-15.113, -3.49, 5.5], [-13.601, -0.873, 5.5], [-1.511, -0.873, 5.5], [-9.068, 1.745, 5.5], [-23.629, -1.692, 15.788], [-16.997, -4.699, 15.804], [-21.209, -5.125, 15.938], [-29.296, -5.895, 15.781], [-25.347, -5.568, 15.775], [-22.966, -8.996, 15.805], [-19.492, -1.33, 15.764], [-23.386, -4.11, 17.554], [-27.416, -4.497, 17.503], [-20.969, -7.543, 17.546], [-21.625, -0.372, 17.492], [-25.094, -7.904, 17.496], [-15.138, -3.396, 17.641], [-19.232, -3.734, 17.553], [-13.218, -2.008, 19.892], [-17.32, -2.382, 19.892], [-21.422, -2.756, 19.892], [-19.047, -6.121, 19.892], [-25.524, -3.13, 19.892], [-23.149, -6.495, 19.892], [-27.251, -6.869, 19.892], [-23.581, -1.759, 21.402], [-17.104, -4.75, 21.402], [-21.206, -5.124, 21.402], [-29.41, -5.872, 21.402], [-25.308, -5.498, 21.402], [-22.933, -8.864, 21.402], [-19.479, -1.385, 21.402], [-23.365, -4.127, 23.673], [-27.467, -4.501, 23.673], [-20.99, -7.493, 23.673], [-21.638, -0.388, 23.673], [-25.092, -7.866, 23.673], [-15.161, -3.379, 23.673], [-19.263, -3.753, 23.673], [-13.218, -2.008, 25.183], [-17.32, -2.382, 25.183], [-21.422, -2.756, 25.183], [-19.047, -6.121, 25.183], [-25.524, -3.13, 25.183], [-23.149, -6.495, 25.183], [-27.251, -6.869, 25.183]]}, "structure_relaxed_by_DFT": {"cell_angstrom": [[-10.579, 2.618, 0.0], [-7.556, -7.853, 0.0], [0.0, 0.0, 30.683]], "elements": ["Ti", "Ti", "Ti", "Ti", "Ti", "Ti", "Ti", "Ti", "Ti", "Ti", "Ti", "Ti", "Ti", "B", "B", "B", "B", "B", "B", "B", "B", "B", "B", "B", "B", "B", "B", "B", "B", "B", "B", "B", "B", "B", "B", "B", "B", "B", "B", "Ti", "Ti", "Ti", "Ti", "Ti", "Ti", "Ti", "Ti", "Ti", "Ti", "Ti", "Ti", "Ti", "B", "B", "B", "B", "B", "B", "B", "B", "B", "B", "B", "B", "B", "B", "B", "B", "B", "B", "B", "B", "B", "B", "B", "B", "B", "B", "Ti", "Ti", "Ti", "Ti", "Ti", "Ti", "Ti", "Ti", "Ti", "Ti", "Ti", "Ti", "Ti", "B", "B", "B", "B", "B", "B", "B", "B", "B", "B", "B", "B", "B", "B", "B", "B", "B", "B", "B", "B", "B", "B", "B", "B", "B", "B", "Sb", "Sb", "Sb", "Sb", "Sb", "Sb", "Sb", "Sb", "Sb", "Sb", "Sb", "Sb", "Sb", "Sb", "Sb", "Sb", "Sb", "Sb", "Sb", "Sb", "Sb", "Sb", "Sb", "Sb", "Sb", "Sb", "Sb", "Sb", "Sb", "Sb", "Sb", "Sb", "Sb", "Sb", "Sb", "Sb", "Sb", "Sb", "Sb", "Sb", "Sb", "Sb"], "positions_angstrom": [[-15.096, -5.237, 13.456], [-13.616, -2.591, 13.448], [-12.123, 0.027, 13.369], [-12.061, -5.265, 13.392], [-10.581, -2.624, 13.502], [-9.086, 0.006, 13.488], [-9.075, -5.279, 13.398], [-7.543, -2.603, 13.501], [-6.004, 0.013, 13.38], [-6.052, -5.248, 13.453], [-4.526, -2.582, 13.366], [-3.025, -0.0, 13.283], [-10.618, 2.601, 13.378], [-7.56, 0.874, 11.908], [-13.6, -4.356, 11.905], [-12.09, -1.749, 11.907], [-4.535, 0.88, 11.836], [-10.573, -4.354, 11.897], [-9.068, -1.745, 11.935], [-9.062, -6.981, 11.839], [-7.556, -4.36, 11.914], [-6.056, -1.742, 11.886], [-16.62, -4.366, 11.902], [-4.542, -4.364, 11.896], [-3.028, -1.747, 11.828], [-10.577, 0.863, 11.882], [-13.603, -6.101, 11.884], [-12.087, -3.486, 11.911], [-10.578, -0.879, 11.907], [-10.573, -6.1, 11.842], [-9.064, -3.485, 11.918], [-7.564, -0.87, 11.91], [-7.552, -6.108, 11.884], [-6.054, -3.488, 11.904], [-4.542, -0.869, 11.832], [-15.113, -3.49, 11.915], [-13.607, -0.876, 11.874], [-1.511, -0.879, 11.833], [-9.066, 1.74, 11.906], [-15.114, -5.234, 10.28], [-13.602, -2.621, 10.279], [-12.085, -0.011, 10.264], [-12.093, -5.223, 10.269], [-10.576, -2.616, 10.286], [-9.066, -0.003, 10.284], [-9.061, -5.224, 10.27], [-7.562, -2.617, 10.286], [-6.058, 0.003, 10.267], [-6.045, -5.234, 10.281], [-4.543, -2.626, 10.264], [-3.022, 0.002, 10.244], [0.012, -0.001, 10.266], [-7.556, 0.872, 8.652], [-13.601, -4.363, 8.652], [-12.09, -1.745, 8.652], [-4.534, 0.872, 8.652], [-10.579, -4.363, 8.652], [-9.068, -1.745, 8.652], [-9.068, -6.98, 8.652], [-7.556, -4.363, 8.652], [-6.045, -1.745, 8.652], [-16.624, -4.363, 8.652], [-4.534, -4.363, 8.652], [-3.022, -1.745, 8.652], [-10.579, 0.872, 8.652], [-13.601, -6.108, 8.652], [-12.09, -3.49, 8.652], [-10.579, -0.872, 8.652], [-10.579, -6.108, 8.652], [-9.068, -3.49, 8.652], [-7.556, -0.872, 8.652], [-7.556, -6.108, 8.652], [-6.045, -3.49, 8.652], [-4.534, -0.872, 8.652], [-15.113, -3.49, 8.652], [-13.601, -0.872, 8.652], [-1.511, -0.872, 8.652], [-9.068, 1.745, 8.652], [-15.113, -5.235, 6.996], [-13.601, -2.618, 6.996], [-12.09, 0.0, 6.996], [-12.09, -5.235, 6.996], [-10.579, -2.618, 6.996], [-9.068, 0.0, 6.996], [-9.068, -5.235, 6.996], [-7.556, -2.618, 6.996], [-6.045, 0.0, 6.996], [-6.045, -5.235, 6.996], [-4.534, -2.618, 6.996], [-3.022, 0.0, 6.996], [0.0, 0.0, 6.996], [-7.556, 0.872, 5.5], [-13.601, -4.363, 5.5], [-12.09, -1.745, 5.5], [-4.534, 0.872, 5.5], [-10.579, -4.363, 5.5], [-9.068, -1.745, 5.5], [-9.068, -6.98, 5.5], [-7.556, -4.363, 5.5], [-6.045, -1.745, 5.5], [-16.624, -4.363, 5.5], [-4.534, -4.363, 5.5], [-3.022, -1.745, 5.5], [-10.579, 0.872, 5.5], [-13.601, -6.108, 5.5], [-12.09, -3.49, 5.5], [-10.579, -0.873, 5.5], [-10.579, -6.108, 5.5], [-9.068, -3.49, 5.5], [-7.556, -0.873, 5.5], [-7.556, -6.108, 5.5], [-6.045, -3.49, 5.5], [-4.534, -0.873, 5.5], [-15.113, -3.49, 5.5], [-13.601, -0.873, 5.5], [-1.511, -0.873, 5.5], [-9.068, 1.745, 5.5], [-23.644, -1.742, 15.743], [-17.024, -4.7, 15.748], [-21.189, -5.146, 15.878], [-29.328, -5.878, 15.773], [-25.316, -5.586, 15.765], [-22.911, -8.956, 15.767], [-19.52, -1.343, 15.76], [-23.344, -4.151, 17.56], [-27.403, -4.516, 17.479], [-20.97, -7.494, 17.611], [-21.653, -0.36, 17.483], [-25.106, -7.925, 17.491], [-15.154, -3.384, 17.54], [-19.261, -3.75, 17.556], [-13.212, -2.011, 19.86], [-17.314, -2.385, 19.86], [-21.416, -2.759, 19.86], [-19.041, -6.125, 19.86], [-25.518, -3.133, 19.86], [-23.143, -6.499, 19.86], [-27.245, -6.872, 19.86], [-23.575, -1.762, 21.37], [-17.098, -4.754, 21.37], [-21.2, -5.127, 21.37], [-29.404, -5.875, 21.37], [-25.302, -5.501, 21.37], [-22.927, -8.867, 21.37], [-19.473, -1.388, 21.37], [-23.359, -4.13, 23.641], [-27.461, -4.504, 23.641], [-20.984, -7.496, 23.641], [-21.632, -0.391, 23.641], [-25.086, -7.87, 23.641], [-15.155, -3.382, 23.641], [-19.257, -3.756, 23.641], [-13.212, -2.011, 25.151], [-17.314, -2.385, 25.151], [-21.416, -2.759, 25.151], [-19.041, -6.125, 25.151], [-25.518, -3.133, 25.151], [-23.143, -6.499, 25.151], [-27.245, -6.872, 25.151]]}, "work_of_adhesion_is_capped": "The calculated work to part is larger than the metal's own work of cohesion, so the work of adhesion is the latter. The work to part is the interface's, and a margin of under about 0.1 J/m² doesn't settle which would break first.", "notes_on_the_results": {"known_limit": "The work to part is the strained film's, while the metal's surface energy is the unstrained one. The contact angle, the cap on the work of adhesion and any interface energy therefore mix the two, and may be biased where the strain changes the film's area by over 5%, as it does in this cell. The size of that bias wasn't calculated. "}, "run_times": ["search of a film's placings with PET-MAD (159 atoms): 65 s on 16 vCPUs (AMD EPYC).", "r²SCAN+rVV10 relaxation of a slab, 5 runs (42 to 159 atoms): 83 to 405 s each on 16 vCPUs (AMD EPYC, Intel Xeon)."]}